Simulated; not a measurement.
{"material": "amorphous B₄₀H₃₁N₂₉ at 2.009 g/cm³", "nominal_atomic_percent": {"B": 40.0, "H": 31.0, "N": 29.0}, "how_its_cells_were_made": "Learned potentials (NEPs) cooled 6 melts of about 128 atoms (starting temperature 3300 to 3800 K) at 7.2 to 120 K/ps, at the stated density. Of several coolings of each, the amorphous one of lowest energy was annealed by the learned potential PET-MAD. The amorphous ones were 6 from NEP89. VASP, in r²SCAN+rVV10 without spin, then relaxed each glass's atoms at 0 K. Springs hindered gas molecules from forming while it was hot. The density is an input. So fast a quench leaves far more dangling bonds than a real film has, and the composition may really crystallise or unmix.", "cell": "Number 2 of 6. One cell's values scatter about the glass's.", "atoms_in_the_cell": {"B": 52, "H": 40, "N": 38}, "structure": {"method": "A learned potential's quench, last relaxed in r²SCAN+rVV10 by our DFT code.", "cubic_cell_side_angstrom": 9.789, "positions_angstrom": {"B": [[0.66, 6.6, 0.76], [3.26, 9.27, 0.3], [5.52, 0.03, 8.2], [8.47, 2.57, 7.53], [8.46, 2.52, 3.47], [3.78, 6.59, 5.99], [6.36, 1.98, 4.62], [6.09, 0.96, 3.3], [4.94, 6.49, 4.8], [5.84, 5.29, 3.99], [9.68, 4.03, 1.86], [6.63, 8.99, 3.37], [1.4, 1.68, 2.41], [1.36, 7.8, 6.26], [9.23, 8.8, 7.48], [5.29, 8.25, 8.91], [5.15, 9.67, 3.9], [3.57, 2.78, 7.89], [9.7, 1.12, 1.84], [3.19, 7.14, 0.39], [5.69, 9.48, 0.28], [9.24, 5.99, 6.15], [0.6, 6.98, 4.1], [5.09, 6.48, 2.99], [7.21, 0.82, 2.12], [1.58, 8.15, 2.09], [3.26, 3.3, 2.12], [8.79, 6.86, 8.76], [6.23, 7.02, 8.16], [5.14, 7.93, 3.99], [6.07, 2.07, 6.93], [5.04, 5.7, 8.04], [6.95, 5.1, 9.54], [9.16, 4.86, 3.99], [9.74, 8.89, 0.2], [1.38, 0.51, 6.19], [2.24, 2.18, 0.08], [0.35, 5.55, 1.95], [6.89, 1.68, 9.42], [2.68, 4.81, 6.9], [1.1, 2.92, 7.8], [5.02, 3.94, 0.32], [3.35, 9.06, 5.71], [4.54, 1.66, 0.2], [6.82, 8.27, 6.83], [7.86, 3.68, 5.61], [9.58, 1.64, 9.48], [4.0, 5.65, 1.97], [2.79, 2.33, 4.38], [9.56, 4.69, 8.08], [0.88, 0.68, 4.61], [3.45, 1.76, 5.87]], "H": [[1.2, 4.54, 2.01], [9.64, 0.28, 4.16], [6.89, 8.52, 2.28], [6.87, 4.0, 7.51], [6.29, 1.29, 5.92], [8.21, 9.29, 5.72], [5.7, 8.17, 0.43], [6.05, 5.81, 5.18], [0.93, 1.52, 6.72], [4.61, 3.44, 6.27], [1.88, 5.27, 6.15], [4.6, 9.67, 7.48], [8.61, 1.48, 7.03], [7.56, 8.87, 4.12], [2.89, 5.86, 2.37], [7.29, 6.79, 3.34], [5.93, 8.64, 6.16], [9.41, 6.32, 9.76], [3.34, 8.03, 8.18], [4.0, 3.99, 3.92], [2.18, 5.36, 9.69], [7.21, 7.13, 0.27], [1.42, 9.12, 7.9], [4.13, 6.4, 0.76], [0.23, 4.64, 9.18], [5.97, 2.46, 1.46], [5.43, 2.69, 4.77], [7.79, 9.72, 0.31], [7.02, 5.58, 2.2], [4.89, 0.9, 2.91], [8.31, 3.23, 9.57], [3.69, 8.17, 2.15], [7.13, 4.77, 0.9], [2.28, 0.02, 9.67], [6.72, 6.92, 7.0], [9.71, 3.22, 1.0], [2.37, 8.1, 3.95], [5.8, 4.13, 3.92], [7.73, 4.48, 8.89], [1.78, 6.56, 8.67]], "N": [[6.63, 6.09, 2.99], [9.6, 0.48, 0.51], [3.3, 3.35, 3.55], [9.16, 5.97, 7.6], [6.25, 1.21, 8.15], [9.78, 5.97, 3.35], [9.1, 8.33, 8.81], [2.8, 7.72, 6.15], [0.4, 6.96, 5.55], [4.44, 0.33, 0.65], [8.26, 2.31, 9.12], [8.61, 4.93, 5.34], [1.49, 7.95, 3.48], [3.52, 2.25, 9.18], [0.52, 8.02, 1.13], [8.12, 8.79, 6.61], [4.55, 2.55, 6.78], [3.77, 8.1, 9.1], [0.87, 9.03, 7.04], [3.86, 5.61, 7.15], [1.05, 2.16, 9.04], [5.47, 4.81, 9.07], [9.17, 3.69, 3.17], [7.31, 6.57, 9.21], [8.45, 1.44, 2.45], [1.71, 1.54, 3.81], [2.37, 2.3, 1.52], [2.41, 3.5, 7.43], [2.93, 8.26, 1.46], [7.68, 2.62, 4.66], [1.96, 6.35, 9.66], [5.73, 2.55, 0.46], [4.1, 4.25, 1.36], [7.14, 3.24, 6.9], [2.95, 0.5, 6.34], [9.65, 3.46, 7.32], [6.95, 0.43, 0.62], [4.18, 9.0, 4.57]]}}, "density": {"method": "It's an input.", "g_per_cm3": 2.01}, "pressure": {"method": "The static pressure at that density, in r²SCAN+rVV10 by our DFT code.", "known_error": "It was within 1.5 GPa of VASP's in 19 films. It depends on the quench, and isn't a prediction of a deposited film's stress.", "gpa": 5.4}, "thermal_conductivity": {"method": "Calculated by the harmonic theory of Allen and Feldman, in r²SCAN+rVV10 without spin, by our plane-wave PAW DFT code. That relaxed the cell's atoms again at its volume, to 0.003 eV/Å, and found its force constants by perturbation theory, at 500 eV and the k-point (¼, ¼, ¼). They were interpolated to 4×4×4 wavevectors, with the long-ranged forces of the Born charges. A mode's diffusivity sums its couplings to the others by the heat flux, and we gave that sum's delta function a Gaussian's standard deviation of 2.2 meV, which is four spacings of the lower half of the modes. The modes have Bose–Einstein statistics, and the structure is frozen at every temperature. Anharmonicity, the long free paths of sound waves, any electrons' heat and a film's interfaces are left out.", "known_error": "It failed its check, and can read far too low. For 17 films of silicon nitride, silicon and carbon at room temperature, it gave a median 0.7 of the measured value, and 0.4 to 1.0 for eight in ten. It told them apart no better than one constant does. Hydrogenated silicon came out at a third of the measured value, and a bulk diamond-like carbon at under a tenth. Three carbon films read 0.8 to 1.5 at room temperature, and 0.4 to 0.9 at 100 K.", "at_300_k_w_per_m_k": 1.22, "along_x_y_and_z_at_300_k_w_per_m_k": [1.23, 1.24, 1.19], "by_temperature_w_per_m_k": {"100 K": 0.406, "150 K": 0.66, "200 K": 0.88, "250 K": 1.06, "300 K": 1.22, "400 K": 1.45, "500 K": 1.6, "600 K": 1.71}}, "dielectric_response": {"method": "Perturbation theory in r²SCAN+rVV10 by our DFT code, on a shifted 2×2×2 mesh, with the ions' part from the harmonic modes at Γ. One soft mode can dominate that part in a cell.", "known_error": "These weren't checked against measurements, and defect levels in a quenched cell's gap can inflate them. In 16 cells the electronic constant was a median 7% above that of a method in VASP, and the static one 11%.", "electronic_dielectric_constant": 4.69, "static_dielectric_constant": 7.03, "mean_born_charges_e": {"B": 1.47, "H": -0.05, "N": -1.96}}, "run_times": ["r²SCAN+rVV10 relaxation, perturbation theory with a field and Allen–Feldman sums in our DFT code (130 atoms): 659 s on 16 vCPUs (AMD EPYC)."]}